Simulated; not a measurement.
{"formula": "Ca2AlNbO6", "space_group": "I4/m", "property": "elastic stiffness", "method": {"name": "r²SCAN, from the stresses under small strains with the atoms relaxed, at 0 K", "program": "dft", "known_error": "In our tests of r²SCAN on semiconductors and insulators without moments, the bulk modulus was typically 6% from the measured one (167 crystals), and the shear modulus 4%, mostly too high (57)."}, "notes": ["The remaining notes are on the crystal's structure and ground state.", "In a wide-gap oxide of Ti, V, Nb, Ta, Mo or W, the gap in r²SCAN is typically 0 to 15% below the measured edge of absorption, by our tests."], "caution": "Some of these results are doubtful; see the notes after them.", "structure": {"cell": {"a": 5.359, "c": 7.725}, "sites": [["Ca", "4d", 0, 0.5, 0.25], ["Al", "2a", 0, 0, 0], ["Nb", "2b", 0, 0, 0.5], ["O", "4e", 0, 0, 0.2447], ["O", "8h", 0.1911, 0.2988, 0]], "relaxed_in": "r²SCAN", "starting_structure": "a calculated one, made by putting other elements into a structure from the Materials Project or the Crystallography Open Database and relaxing it with the learned potential PET-OMat"}, "values": {"bulk_modulus_GPa": null, "shear_modulus_GPa": null, "young_modulus_GPa": null, "poisson_ratio": null, "elastically_stable": null, "elastic_constants_GPa": null, "density_g_per_cm3": 4.43}, "ground_state": {"method": "r²SCAN", "program": "dft", "energy_above_hull_meV_per_atom": 15, "magnetic_order": "none"}, "notes_on_the_results": {"notes": ["A strain of about 1% moves atoms by up to 0.32 Å, and that cell ends about 4 meV per atom below the relaxed crystal. So the crystal is unstable, or only a small barrier keeps it from a lower structure, and there are no reliable elastic constants. Atoms of the site O1, counting that element's sites in the structure's order, move furthest, one of them roughly along [110], under the strain ε₃ = −1%, ε₄ = −1.5%, ε₆ = −1.5% (x along a and y in the plane of a and b).", "A linear fit to the stresses all the same gives, in GPa, C₁₁ = 314, C₁₂ = 94.0, C₁₃ = 134, C₃₃ = 283, C₄₄ = 93.6, C₆₆ = 101, C₁₆ = 6.2 (atoms relaxed under strains of about 1%, x along a and y in the plane of a and b). Hill's mean of those gives a bulk modulus of 181 GPa and a shear modulus of 93.4 GPa. These numbers may be far off, and don't count as results.", "That fit includes the lower structure's stress, so its numbers aren't this crystal's.", "The remaining notes are on the crystal's structure and ground state.", "The crystal lies 15 meV per atom above another structure of this formula, one from Alexandria in space group P2_1/c."]}, "run_times": {"this_property": ["r²SCAN relaxation in a fixed cell for the elastic constants, 4 runs (10 atoms, 6×6×6 k-mesh): from 11 s (4 steps) to 23 s (6 steps) on 16 vCPUs (AMD EPYC), summing to 69 s."]}}